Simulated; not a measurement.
{"formula": "AgNb4O9(AsO4)", "space_group": "Cmcm", "property": "electric field gradients and quadrupole couplings", "method": {"name": "r²SCAN", "program": "dft", "known_error": "In our tests on 74 crystals, 83 quadrupole couplings of various elements lay typically 10% from the measured ones, and within 25% four times in five, though small ones can be far off."}, "notes": ["The gradients are for atoms at rest. Vzz is the tensor's principal value of largest size. A coupling is the size of eQVzz/h, for the isotope's tabulated quadrupole moment Q (Stone, IAEA, INDC(NDS)-0833, 2021). A site's number counts its element's sites in the structure's order.", "The remaining notes are on the crystal's structure and ground state.", "r²SCAN puts Cu's and Ag's filled d levels too high, so such a compound's gap is typically 0.8 to 1.5 eV too narrow, and can close."], "caution": "Some of these results are doubtful; see the notes after them.", "values": {"sites": {"Ag": {"Vzz_1e21_V_per_m2": -11.1, "asymmetry": 0.92}, "Nb1": {"Vzz_1e21_V_per_m2": 8.8, "asymmetry": 0.35, "isotope": "93Nb", "quadrupole_coupling_size_MHz": 68.1, "highest_NQR_line_MHz": 11.2}, "Nb2": {"Vzz_1e21_V_per_m2": 6.94, "asymmetry": 0.2, "isotope": "93Nb", "quadrupole_coupling_size_MHz": 53.7, "highest_NQR_line_MHz": 8.92}, "As": {"Vzz_1e21_V_per_m2": -0.74, "asymmetry": 0.02, "Vzz_axis": "along c", "isotope": "75As", "quadrupole_coupling_size_MHz": 5.56, "highest_NQR_line_MHz": 2.78}, "O1": {"Vzz_1e21_V_per_m2": -3.04, "asymmetry": 0.17, "isotope": "17O", "quadrupole_coupling_size_MHz": 1.88, "highest_NQR_line_MHz": 0.562}, "O2": {"Vzz_1e21_V_per_m2": 13.5, "asymmetry": 0.5, "isotope": "17O", "quadrupole_coupling_size_MHz": 8.35, "highest_NQR_line_MHz": 2.4}, "O3": {"Vzz_1e21_V_per_m2": 12.5, "asymmetry": 0.51, "isotope": "17O", "quadrupole_coupling_size_MHz": 7.71, "highest_NQR_line_MHz": 2.21}, "O4": {"Vzz_1e21_V_per_m2": -2.01, "asymmetry": 0.79, "isotope": "17O", "quadrupole_coupling_size_MHz": 1.24, "highest_NQR_line_MHz": 0.341}, "O5": {"Vzz_1e21_V_per_m2": 0.8, "asymmetry": 0.73, "isotope": "17O", "quadrupole_coupling_size_MHz": 0.497, "highest_NQR_line_MHz": 0.137}}}, "structure": {"cell": {"a": 10.446, "b": 10.472, "c": 10.043}, "sites": [["Ag", "4c", 0, 0.047, 0.25], ["Nb", "8e", 0.3204, 0, 0], ["Nb", "8g", 0.1727, 0.7689, 0.25], ["As", "4c", 0, 0.3421, 0.25], ["O", "4c", 0, 0.8345, 0.25], ["O", "8f", 0, 0.4331, 0.1104], ["O", "8g", 0.126, 0.2415, 0.25], ["O", "16h", 0.1521, 0.3452, 0.6111], ["O", "16h", 0.216, 0.0813, 0.6166]], "relaxed_in": "r²SCAN", "starting_structure": "a guess, made by putting other elements into another crystal's structure, and relaxing or resizing it with learned potentials"}, "ground_state": {"method": "r²SCAN", "program": "dft", "energy_above_hull_meV_per_atom": 6, "magnetic_order": "none"}, "notes_on_the_results": {"notes": ["By Löwdin's projections, As's p orbital along the axis of Vzz holds 0.66 electrons, and the two across it 0.65 each on average. These counts move charge from anions to cations, so they compare only between sites with like neighbours, and to about 0.03 electron. In our tests an imbalance of under 0.2 electron followed the gradient poorly.", "Where the asymmetry is near 1, Vzz's sign and axis say little.", "The remaining notes are on the crystal's structure and ground state.", "The crystal's relaxation began in space group Cmc2_1 with 38 atoms in the primitive cell, and ended within 0.03 Å of the higher symmetry of space group Cmcm."]}, "run_times": {"this_property": ["r²SCAN single point with electric field gradients (38 atoms, 72 k-points): 22 s on 16 vCPUs (AMD EPYC).", "r²SCAN single point (38 atoms, 72 k-points): 33 s on 16 vCPUs (AMD EPYC).", "Together these used 15 vCPU-minutes."]}}